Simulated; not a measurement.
{"formula": "CsGeCl3", "space_group": "R3m", "property": "relaxed structure and ground state", "method": {"name": "HSEsol", "program": "dft", "in_general": "The crystal is relaxed with density functional theory in a plane-wave PAW code, using HSEsol, a hybrid of PBEsol with a quarter of exact exchange at short range, with spin. DFT starts from a learned potential's guess (PET-MAD or PET-OMat) where that lies near the starting structure, and from the starting structure too where the guess goes far. A few collinear magnetic orders are tried wherever a moment survives, and the relaxation keeps the starting symmetry unless such an order lowers it. All this is at 0 K, for perfectly ordered crystals, without zero-point energy, spin–orbit coupling, a Hubbard U or long-range dispersion forces. Here r²SCAN relaxes each crystal first and searches its magnetic orders. HSEsol then relaxes it again on a coarser k-mesh, and its energy is corrected to the usual mesh by the change that r²SCAN shows between the two. In HSE06, where we tested it, that leaves an error of about 2 meV per atom in an insulator, and up to 20 in a metal. Where both functionals give a crystal no moments and a gap of over 0.15 eV, and r²SCAN shows that the coarser mesh displaces its structure, that is corrected in the same way.", "caveats": ["HSEsol keeps HSE06's screening length, which HSE06's authors chose partly by its agreement with 13 solids' measured band gaps, and this crystal may have been among them."]}, "structure": {"cell": {"a": 7.62, "c": 9.294}, "sites": [["Cs", "3a", 0, 0, 0], ["Ge", "3a", 0, 0, 0.4857], ["Cl", "9b", 0.1505, 0.8495, 0.3482]], "relaxed_in": "HSEsol", "starting_structure": "a calculated one from the Materials Project", "before_relaxation": {"space_group": "R3m", "cell": {"a": 7.694, "c": 9.535}, "sites": [["Cs", "3a", 0, 0, 0], ["Ge", "3a", 0, 0, 0.4829], ["Cl", "9b", 0.1506, 0.8494, 0.351]]}}, "values": {"volume_Å3_per_atom": 31.16, "density_g_per_cm3": 3.32, "formation_energy_eV_per_atom": -1.434, "band_gap_eV": 2.57, "least_direct_gap_eV": 2.57, "magnetic_order": "none"}, "notes_on_the_results": {"notes": ["Relaxed CsGeCl₃: space group R3m, 5 atoms in the primitive cell, 31.16 Å³ per atom, 3.32 g/cm³", "Neighbours: Cs has 12 Cl (3 at 3.80 and 9 at 3.82 Å) [CsCl₁₂ cuboctahedron]. Ge has 6 Cl (3 at 2.36 and 3 at 3.02 Å) [GeCl₃ trigonal pyramid]. Cl has 2 Ge at 2.36 and 3.02 Å (176° apart) and 4 Cs (1 at 3.80 and 3 at 3.82 Å).", "Formation energy: −1.434 eV per atom, from bcc Cs (space group Im-3m), Ge (space group Fd-3m) and Cl₂ molecules.", "Magnetism: no moments.", "r²SCAN had relaxed the crystal to 32.40 Å³ per atom.", "Band gap (HSEsol): 2.57 eV, direct, at the zone-boundary point k = (0, 1, 0.5). On this structure r²SCAN's gap is 2.23 eV, and direct. Here k is in the reciprocal axes of the conventional cell."]}, "run_times": {"this_calculation": ["r²SCAN single point, 4 runs (5 atoms): from 3 s (32 k-points) to 6 s (256 k-points) on 4 vCPUs (AMD EPYC), summing to 19 s.", "r²SCAN relaxation (5 atoms, 54 k-points, 3 steps): 5 s on 4 vCPUs (AMD EPYC).", "HSEsol relaxation (5 atoms, 32 k-points, 6 steps): 51 s on 16 vCPUs (Intel Xeon).", "r²SCAN single point with band energies, 2 runs (5 atoms, 54 k-points): 5 s (bands at 17 k-points) and 6 s (bands at 69 k-points) on 4 vCPUs (AMD EPYC).", "HSEsol single point (5 atoms, 54 k-points): 22 s on 16 vCPUs (Intel Xeon).", "Together these used 22 vCPU-minutes."]}}